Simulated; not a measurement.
{"formula": "Co2Rh5Ir3", "space_group": "C2/m", "property": "magnetocrystalline anisotropy and orbital moments", "method": {"name": "r²SCAN with spin–orbit coupling, in the projected form, by second variation, summed by tetrahedra", "program": "dft", "known_error": "On 20 ferromagnetic metals in our tests, given their measured structures and orders, it had the measured easy direction for 16 and the anisotropy constant within a factor of two for 10, but another order can reverse its sign. r²SCAN has no unique form for spins that can tilt. On 60 random magnets with small cells, in the DFT code but with smearing, older PAW data and coarser k-meshes, the spin–orbit part in its multicollinear form, which we trust less, differed from the projected form's by a median of 21%, and had the other sign for 6. In the projected form, second variation came within 10% of self-consistent runs for 56 of the 58 of those that had both."}, "notes": ["With so heavy an element, second variation can be a third off a self-consistent result.", "The anisotropy is for 0 K, and includes the dipolar energy. We haven't tested the orbital moments against measurements.", "An element's sites are numbered as they come in the structure.", "The remaining notes are on the crystal's structure and ground state.", "r²SCAN puts the magnetic metals Cr, Fe and Co too low in energy beside many of their compounds, so one that has been made can seem unstable, most of all where that element is among its competing phases.", "r²SCAN can give a metal moments that are too large, or that the real one lacks, and can choose the wrong order."], "structure": {"cell": {"a": 8.83, "b": 2.679, "c": 11.593, "beta": 101.62}, "sites": [["Co", "4i", 0.4006, 0, 0.8016], ["Rh", "2a", 0, 0, 0], ["Rh", "4i", 0.1979, 0, 0.3944], ["Rh", "4i", 0.2989, 0, 0.1011], ["Ir", "2d", 0, 0.5, 0.5], ["Ir", "4i", 0.0989, 0, 0.7035]], "relaxed_in": "r²SCAN", "starting_structure": "a calculated one from the Alexandria database"}, "values": {"anisotropy_constant_MJ_per_m3": 1.43, "anisotropy_energy_meV_per_magnetic_atom": 0.6, "easy_axis": "[1 0 −0.28]", "hard_axis": "b", "direction_is_clear_of_the_k_point_error": true, "orbital_moments_μB": {"spins along [1 0 −0.28]": {"Co": 0.093, "Rh2": 0.019, "Rh3": 0.007, "Ir2": 0.01}, "spins along [0.70 0 1]": {"Co": 0.096, "Rh2": 0.02, "Rh3": 0.014, "Ir2": 0.018}}}, "ground_state": {"method": "r²SCAN", "program": "dft", "energy_above_hull_meV_per_atom": 45, "magnetic_order": "antiferromagnetic"}, "notes_on_the_results": {"notes": ["In the calculated order, spins are parallel out to 2.68 Å, and opposed in all of the Co–Co pairs at 4.58 Å and in none at 4.61 Å. The real crystal's pattern can be another.", "Spin–orbit coupling is added to the collinear state by second variation. In r²SCAN the spin moments within atomic spheres are Co ±2.10, Rh2 ±0.12, Rh3 ±0.19, Ir2 ±0.22 μB.", "The easiest direction is [1 0 −0.28]. Spins along [0.70 0 1] cost 0.60 meV per magnetic atom more, and along b, the hardest, 1.20. The barrier between the first two is K = 1.43 MJ/m³, to within about 0.18 from the k-points and how they are summed.", "In meV per magnetic atom, the energy along [0.70 0 1] less that along [1 0 −0.28] is made of +0.46 from spin–orbit coupling in second variation with smearing, +0.10 from removing the smearing and +0.04 from the dipolar fields between the atoms (without a sample's shape). Half the change in each element's spin–orbit energy is Co −0.24, Rh +0.01, Ir +0.69. That splits what two elements cause together equally between them, and would add up to the first part if second order were exact.", "Orbital moments are means over a site's atoms, projected on orthogonalised (Löwdin) atomic orbitals, in second variation, and positive where parallel to the atom's spin.", "The dipolar part is summed over the spin density of the run without spin–orbit coupling. It leaves out each atom's field on itself, taking an atom to be all the points that lie nearest to it.", "In its projected form, r²SCAN sees the spin density only along the direction that is being tested, so a tilt of the spins away from that direction has no exchange field.", "The finest k-mesh has 10,935 points. The directions' energies are summed on it by tetrahedra, which have no smearing but converge more slowly with the k-mesh. The density, the spin and orbital moments and the elements' shares have a Gaussian smearing of 0.1 eV. The PAW data and the cutoff, of 627 eV, are the defaults of the DFT code."]}, "run_times": {"this_property": ["r²SCAN single point (10 atoms, 405 k-points, spin-polarised): 59 s on 8 vCPUs (Intel Xeon).", "NumPy and SciPy, dipolar sum over the spin density: 4 s on 8 vCPUs (Intel Xeon).", "r²SCAN single point with force-theorem magnetic anisotropy, continued from the converged state, 2 runs (10 atoms, 405 k-points, spin-polarised): 10 min (3,240-point k-mesh for the non-self-consistent bands) and 23 min (10,935-point k-mesh for the non-self-consistent bands) on 8 vCPUs (Intel Xeon).", "Together these used 4.5 vCPU-hours."]}}